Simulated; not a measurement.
{"formula": "LaNi3Al9", "space_group": "R32", "property": "surface energy and work function", "of": {"face": "(0 0 0 1)", "terminations": ["La2Al3, with 3 Al at 1.97 Å beneath it as cut", "3 Al, with 3 Ni at 0.33 Å beneath it as cut"]}, "method": {"name": "r²SCAN on a slab", "program": "dft", "known_error": "In our r²SCAN tests, work functions were 0.2 eV too low on average and up to 0.7 (37 faces of 16 crystals), and five elements' mean surface energies within 21% of measurement; compounds' are untested."}, "notes": ["The slab has no spin, so any moment that Ni would take up at the face is left out.", "The surface stress is rough: in our test on one face of a metal, it went from 0.8 to 1.9 N/m with the mesh and the thickness.", "The cut breaks 17.2 La–Al (3.16 to 3.21 Å), 12.9 Al–Al (2.87 Å), 12.9 La–Ni (3.34 Å) and 6.5 Ni–Al (2.51 Å) bonds per nm², for the two new faces together.", "The slab's two sides differ, so its energy and stress are their means, and any pair of numbers is in the order of the terminations.", "The slab is bare and stoichiometric. A learned potential (PET-OMat) chose its cut and starting positions, from which r²SCAN relaxed it, with its middle held. A reconstruction may have been missed, and no other thickness was tried."], "values": {"mean_surface_energy_J_per_m2": 1.5, "work_function_eV": [3.15, 4.38], "mean_tensile_surface_stress_averaged_over_directions_N_per_m": 1.4, "outer_atoms_move_out_from_slab_middle_A": [{"La": 0.16, "Al": -0.1}, {"Al": -0.03}]}, "structure": {"cell": {"a": 7.328, "c": 27.677}, "sites": [["La", "6c", 0, 0, 0.1667], ["Ni", "18f", 0, 0.6613, 0.4169], ["Al", "6c", 0, 0, 0.0506], ["Al", "6c", 0, 0, 0.2828], ["Al", "6c", 0, 0, 0.3848], ["Al", "9d", 0.6658, 0, 0], ["Al", "9e", 0.797, 0, 0.5], ["Al", "18f", 0, 0.3257, 0.4287]], "relaxed_in": "r²SCAN", "starting_structure": "a guess, made by putting other elements into another crystal's structure, and relaxing or resizing it with learned potentials", "slab": {"atoms": 52, "thickness_A": 18.5, "surface_cell": {"a": 7.33, "b": 7.33, "gamma": 120.0}}}, "ground_state": {"method": "r²SCAN", "program": "dft", "energy_above_hull_meV_per_atom": 14, "magnetic_order": "none"}, "run_times": {"this_property": ["The learned potential PET-OMat, first guess at the structure, which DFT may not use (26 atoms): 7 s on 4 vCPUs (AMD EPYC).", "The learned potential PET-OMat, screening and relaxations of candidate slabs, 4 runs: from 1.9 min (at most 200 atoms, 2 faces) to 5.1 min (at most 112 atoms, 12 faces) on 16 vCPUs (AMD EPYC), summing to 12 min.", "r²SCAN relaxation in a fixed cell, 6 runs (cell with vacuum): from 70 s (52 atoms, 25 k-points, 5 steps) to 7.7 min (104 atoms, 10 k-points, 6 steps) on 16 vCPUs, summing to 21 min.", "r²SCAN single point, 12 runs: from 18 s (26 atoms, 8×8×8 k-mesh) to 8.4 min (104 atoms, 24 k-points, cell with vacuum) on 16 vCPUs, summing to 51 min.", "Together these used 22 vCPU-hours.", "These runs were for 6 cuts of its faces together."]}}